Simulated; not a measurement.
{"formula": "Ba11In6O3", "space_group": "I4/mcm", "property": "electric field gradients and quadrupole couplings", "method": {"name": "r²SCAN", "program": "dft", "known_error": "In our tests on 74 crystals, 83 quadrupole couplings of various elements lay typically 10% from the measured ones, and within 25% four times in five, though small ones can be far off."}, "notes": ["The gradients are for atoms at rest. Vzz is the tensor's principal value of largest size. A coupling is the size of eQVzz/h, for the isotope's tabulated quadrupole moment Q (Stone, IAEA, INDC(NDS)-0833, 2021). A site's number counts its element's sites in the structure's order.", "Spin–orbit coupling is left out, which can move the gradients at and beside In. In our tests it moved some heavy elements' by next to nothing, and Bi's in Bi₂Se₃ by over half."], "caution": "Some of these results are doubtful; see the notes after them.", "values": {"sites": {"Ba1": {"Vzz_1e21_V_per_m2": -11.9, "asymmetry": 0.0, "isotope": "137Ba", "quadrupole_coupling_size_MHz": 67.7, "highest_NQR_line_MHz": 33.8}, "Ba2": {"Vzz_1e21_V_per_m2": -8.02, "asymmetry": 0.11, "isotope": "137Ba", "quadrupole_coupling_size_MHz": 45.8, "highest_NQR_line_MHz": 22.9}, "Ba3": {"Vzz_1e21_V_per_m2": -14.4, "asymmetry": 0.31, "isotope": "137Ba", "quadrupole_coupling_size_MHz": 82.3, "highest_NQR_line_MHz": 41.8}, "Ba4": {"Vzz_1e21_V_per_m2": -7.26, "asymmetry": 0.35, "isotope": "137Ba", "quadrupole_coupling_size_MHz": 41.4, "highest_NQR_line_MHz": 21.1}, "In1": {"Vzz_1e21_V_per_m2": -3.25, "asymmetry": 0.98, "isotope": "115In", "quadrupole_coupling_size_MHz": 60.6, "highest_NQR_line_MHz": 9.27}, "In2": {"Vzz_1e21_V_per_m2": 7.66, "asymmetry": 0.38, "Vzz_axis": "at right angles to c (towards a neighbouring In)", "isotope": "115In", "quadrupole_coupling_size_MHz": 143, "highest_NQR_line_MHz": 23.5}, "O1": {"Vzz_1e21_V_per_m2": 0.73, "asymmetry": 0.0, "isotope": "17O", "quadrupole_coupling_size_MHz": 0.45, "highest_NQR_line_MHz": 0.135}, "O2": {"Vzz_1e21_V_per_m2": -1.36, "asymmetry": 0.39, "isotope": "17O", "quadrupole_coupling_size_MHz": 0.841, "highest_NQR_line_MHz": 0.245}}}, "structure": {"cell": {"a": 15.485, "c": 11.207}, "sites": [["Ba", "4c", 0, 0, 0], ["Ba", "8h", 0.2305, 0.7305, 0], ["Ba", "16i", 0.1261, 0.1261, 0.25], ["Ba", "16l", 0.1257, 0.6257, 0.2967], ["In", "8h", 0.0655, 0.5655, 0], ["In", "16k", 0.0007, 0.7571, 0], ["O", "4a", 0, 0, 0.25], ["O", "8e", 0.25, 0.25, 0.25]], "relaxed_in": "r²SCAN", "starting_structure": "a calculated one from the Materials Project"}, "ground_state": {"method": "r²SCAN", "program": "dft", "energy_above_hull_meV_per_atom": 0, "magnetic_order": "none"}, "notes_on_the_results": {"notes": ["At In1, a coarser mesh of k-points changes the gradient by 8%.", "By Löwdin's projections, In1's p orbital along the axis of Vzz holds 0.73 electrons, and the two across it 0.73 each on average; In2's p orbital along the axis of Vzz holds 0.68 electrons, and the two across it 0.81 each on average. These counts move charge from anions to cations, so they compare only between sites with like neighbours, and to about 0.03 electron. So small an imbalance says little about the gradient.", "At Ba1, Ba2, Ba3, Ba4, O1 and O2, a coarser mesh of k-points may change the gradient by up to a quarter, or by 0.04 × 10²¹ V/m² where it is small.", "Where the asymmetry is near 1, Vzz's sign and axis say little."]}, "run_times": {"this_property": ["r²SCAN single point with electric field gradients, 2 runs (40 atoms): 21 s (45 k-points) and 43 s (96 k-points) on 16 vCPUs (AMD EPYC).", "r²SCAN single point (40 atoms, 96 k-points): 51 s on 16 vCPUs (AMD EPYC).", "Together these used 31 vCPU-minutes."]}}